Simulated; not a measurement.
{"formula": "SrAgGa4", "space_group": "Cmcm", "property": "relaxed structure and formation energy", "method": {"name": "r²SCAN", "program": "dft", "known_error": "On alloys and other crystals with few anions or none in our tests, it missed measured formation enthalpies by 0.05 eV per atom and volumes by 1.5% on average. Its competing phases and elements may have used any of our builds. Put on one zero, their energies agreed within 0.13 meV per atom in nine of ten, but about one magnetic run in fifty ended in another state."}, "notes": ["A learned potential took the relaxation's first steps, and DFT finished it. No distortion of lower symmetry was looked for, except any that an order of spins or orbitals brings, so the crystal may be unstable against one.", "The hull is built from a list of measured and predicted phases of these elements, in the same method. Most of those were relaxed by a learned potential and then loosely by DFT, which in a few left the potential's cell as it was.", "In our tests the cohesive energies of 22 transition metals missed by 0.4 eV per atom on average, and a compound carries its elements' errors in proportion.", "The states at the Fermi level are averaged over about 0.1 eV.", "A label such as Ga1 counts that element's sites, in the structure's order.", "The formation energy is relative to fcc Sr (ferromagnetic in r²SCAN, unlike the real metal; the moments lower that metal by about 8 meV per Sr atom), fcc Ag and α-Ga.", "Our list of phases has no other structure of this formula, so none was compared."], "values": {"formation_energy_eV_per_atom": -0.252, "energy_above_hull_meV_per_atom": 147, "cohesive_energy_eV_per_atom": 2.92, "band_gap_eV": 0.0, "states_at_fermi_level_per_eV_per_atom": 0.25, "unenhanced_sommerfeld_coefficient_mJ_per_K2_per_mol_of_atoms": 0.59, "density_g_per_cm3": 6.38, "volume_Å3_per_atom": 20.58, "magnetic_order": "none", "dimensions_of_bonding": 3, "is_polar": false, "nearest_neighbours_Å": {"Ag–Ga": 2.6, "Ga–Ga": 2.64, "Sr–Ga": 3.03}, "neighbours": {"Sr": "13 Ga at 3.03 to 3.58 Å and 2 Ag at 3.29 Å", "Ag": "7 Ga (1 at 2.60, 2 at 2.71 and 4 at 2.73 Å) and 2 Sr at 3.29 Å", "Ga1": "6 Ga (2 at 2.77 and 4 at 3.00 Å) and 4 Sr at 3.44 Å", "Ga2": "1 Ag at 2.60 Å, 8 Ga (4 at 3.00 and 4 at 3.09 Å) and 3 Sr (1 at 3.03 and 2 at 3.58 Å)", "Ga3": "4 Ga (1 at 2.64, 1 at 2.77 and 2 at 3.09 Å), 3 Ag (1 at 2.71 and 2 at 2.73 Å) and 3 Sr (2 at 3.17 and 1 at 3.57 Å) [2 more Ga at 3.49 Å]"}, "lowest_mixture_of_other_formulas": [{"formula": "SrGa4", "space_group": "I4/mmm", "share_of_atoms": 0.833, "formation_energy_eV_per_atom": -0.479, "structure_is_from": "the Materials Project"}, {"formula": "Ag", "share_of_atoms": 0.167}], "energy_above_that_mixture_meV_per_atom": 147}, "structure": {"cell": {"a": 4.442, "b": 16.097, "c": 6.908}, "sites": [["Sr", "4c", 0, 0.3766, 0.25], ["Ag", "4c", 0, 0.7258, 0.25], ["Ga", "4a", 0, 0, 0], ["Ga", "4c", 0, 0.5645, 0.25], ["Ga", "8f", 0, 0.1702, 0.0593]], "relaxed_in": "r²SCAN", "before_relaxation": {"source": "a calculated one from the Alexandria database", "space_group": "Cmcm", "cell": {"a": 4.499, "b": 16.274, "c": 6.966}, "sites": [["Sr", "4c", 0, 0.3763, 0.25], ["Ag", "4c", 0, 0.7256, 0.25], ["Ga", "4a", 0, 0, 0], ["Ga", "4c", 0, 0.5635, 0.25], ["Ga", "8f", 0, 0.1707, 0.0588]]}}, "notes_on_the_results": {"notes": ["No moments survive from a start with parallel spins.", "Its electrons could fill whole bands, but these overlap the next by at least 1.72 eV."]}, "run_times": {"relaxation_and_ground_state": ["The learned potential PET-MAD, first guess at the structure, which DFT may not use (12 atoms): 9 s on 4 vCPUs (AMD EPYC).", "r²SCAN single point, 3 runs (12 atoms): from 10 s (48 k-points, spin-polarised) to 28 s (160 k-points, spin-polarised, light settings) on 4 vCPUs, summing to 54 s.", "r²SCAN single point (12 atoms, 360 k-points): 12 s on 16 vCPUs (Intel Xeon).", "r²SCAN relaxation (12 atoms, 162 k-points, 5 steps): 10 s on 16 vCPUs (Intel Xeon).", "r²SCAN single point with band energies (12 atoms, 200 k-points, bands at 175 k-points): 15 s on 16 vCPUs (Intel Xeon).", "Together these used 14 vCPU-minutes."]}}